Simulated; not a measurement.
{"formula": "Zr3Rh9Sn3Si2", "space_group": "P-62m", "property": "Mössbauer parameters", "of": {"nucleus": "119Sn"}, "method": {"name": "r²SCAN", "program": "dft", "known_error": "In our tests its isomer shifts missed 27 measured ones by 0.12 mm/s on average, and its splittings were typically a quarter off, and too large for tin(II)."}, "notes": ["The parameters are for atoms at rest. Velocities are for the γ ray of 23.87 keV. The splitting has the sign of eQVzz, for the excited level's tabulated quadrupole moment Q of −132 mb (Stone, IAEA, INDC(NDS)-0833, 2021).", "The isomer shift is against CaSnO₃ or SnO₂, from the density at the nucleus by a straight line that is fitted to the measured shifts of 27 sites. How well it ranks similar crystals hasn't been tested.", "Spin–orbit coupling is left out, which can move the gradients at and beside Sn. In our tests it moved some heavy elements' by next to nothing, and Bi's in Bi₂Se₃ by over half.", "Where the asymmetry is near 1, the signs and Vzz's axis say little."], "values": {"sites": {"Sn": {"isomer_shift_mm_per_s": 1.43, "quadrupole_splitting_mm_per_s": 0.29, "Vzz_1e21_V_per_m2": -3.12, "asymmetry": 0.82, "Vzz_axis": "at right angles to c"}}}, "structure": {"cell": {"a": 9.543, "c": 3.497}, "sites": [["Zr", "3f", 0.4021, 0, 0], ["Rh", "3g", 0.186, 0, 0.5], ["Rh", "6k", 0.1795, 0.6945, 0.5], ["Sn", "3f", 0.7644, 0, 0], ["Si", "2c", "1/3", "2/3", 0]], "relaxed_in": "r²SCAN", "starting_structure": "a guess, made by putting other elements into another crystal's structure, and relaxing or resizing it with learned potentials"}, "ground_state": {"method": "r²SCAN", "program": "dft", "energy_above_hull_meV_per_atom": 20, "magnetic_order": "none"}, "notes_on_the_results": {"notes": ["By Löwdin's projections, Sn's valence shell holds 1.31 s and 2.80 p electrons, of which the p orbital along the axis of Vzz holds 0.97 electrons, and the two across it 0.91 each on average. These counts move charge from anions to cations, so they compare only between sites with like neighbours, and to about 0.03 electron. In our tests an imbalance of under 0.2 electron followed the gradient poorly. In a few test crystals an s electron was worth about +3.6 mm/s of shift, and a p electron −0.4."]}, "run_times": {"this_property": ["r²SCAN single point with electric field gradients (17 atoms, 882 k-points): 17 s on 16 vCPUs (AMD EPYC).", "r²SCAN single point with electric field gradients (17 atoms, 378 k-points): 87 s on 4 vCPUs (Intel Xeon).", "r²SCAN single point (17 atoms, 378 k-points): 1.8 min on 4 vCPUs (Intel Xeon).", "Together these used 17 vCPU-minutes."]}}